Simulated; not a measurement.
{"formula": "Rb3MoO4", "space_group": "Pmn2_1", "property": "band gap", "method": {"name": "HSE06, without phonons or spin–orbit coupling", "program": "dft", "known_error": "In our one test on a magnet of a 4d or 5d metal HSE06's gap was about 2 eV wider than the measured one, and in 44 magnetic insulators of 3d metals it missed by 0.7 eV on average."}, "notes": ["Whether the gap is direct is judged in the zone of the magnetic cell, which is twice as large as the crystal's primitive cell and folds its bands.", "An atomic sphere holds only a third to three quarters of a 4d or 5d ion's spin.", "The remaining notes are on the crystal's structure and ground state.", "r²SCAN+U+rVV10 can choose the wrong magnetic order, or give one to a crystal that really has none.", "A U can give moments to a compound with one d electron that really has none, as it does the metal SrVO₃, and VO₂, whose ions really pair."], "caution": "Some of these results are doubtful; see the notes after them.", "values": {"band_gap_eV": 1.68, "gap_type": "indirect, but nearly direct", "least_direct_gap_eV": 1.7, "sizes_of_the_largest_moments_within_atomic_spheres_μB": {"Mo": 0.39}}, "structure": {"cell": {"a": 8.891, "b": 6.043, "c": 6.264}, "sites": [["Rb", "2a", 0, 0.3119, 0], ["Rb", "4b", 0.2543, 0.2026, 0.4855], ["Mo", "2a", 0, 0.7768, 0.5021], ["O", "2a", 0, -0.0356, 0.7326], ["O", "2a", 0, 0.9157, 0.2415], ["O", "4b", 0.1871, 0.6508, 0.5232]], "relaxed_in": "r²SCAN+U+rVV10 (U = 2.7 eV on Mo)", "starting_structure": "a calculated one from the Alexandria database"}, "ground_state": {"method": "r²SCAN+U+rVV10", "program": "dft", "energy_above_hull_meV_per_atom": 21, "band_gap_eV": 1.28, "magnetic_order": "antiferromagnetic", "kind_of_order_is_decided_in_this_method": false}, "notes_on_the_results": {"notes": ["HSE06 can hold up moments and open a false gap in a compound of a 4d or 5d metal that is really a metal, as many ruthenates and molybdates are.", "The remaining notes are on the crystal's structure and ground state.", "The crystal's relaxation moved far from the starting structure.", "Started from a learned potential's guess instead, DFT relaxes the crystal into another form, with space group P2_1 and 21.13 Å³ per atom, which is 6 meV per atom lower, and which the energy above the hull doesn't count.", "The lowest calculated mixture of competing phases rests on the fitted energy of Mo, with which that metal's compounds are usually off by 0.1 eV for each of its atoms, and seldom by over 0.3. Alloys and other metal-rich compounds of Mo are left out in r²SCAN+U+rVV10, and one of them might lower the mixture.", "The gap in r²SCAN+U+rVV10 may be too narrow, but a U on Mo or W can also open a gap in a crystal that is really a metal."]}, "run_times": {"this_property": ["HSE06 single point with band energies, 2 runs (32 atoms, 3×3×3 k-mesh, bands at 8 k-points, spin-polarised): 2.7 min each on 32 vCPUs (Intel Xeon).", "PBEsol+U single point, 2 runs (32 atoms, 4 k-points, spin-polarised): 15 to 20 s each on 4 vCPUs (Intel Xeon).", "PBEsol+U search for the lowest filling of the orbitals (32 atoms, 4 k-points, spin-polarised, light settings): 2.4 min on 4 vCPUs (Intel Xeon).", "Together these used 3.1 vCPU-hours."]}}